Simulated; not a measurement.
{"formula": "NaEuPt2P2", "space_group": "P6_3/mmc", "property": "orbital make-up of the electronic states", "method": {"name": "r²SCAN, with Löwdin's projections of the states", "program": "our DFT code", "known_error": "In our tests on 61 crystals, our DFT code and VASP agreed within 0.05 eV on a centre and 1 point on a share nine times in ten, but another choice of orbitals often changes a share by 10 to 60% of itself, and typically moves a centre by 0.1 eV, or by 0.3 for an early metal's d and 0.7 for a metal's p."}, "notes": ["Our DFT code projects the states on free atoms' orbitals, made orthogonal by Löwdin's method, and our own script averages over energy, so counts and shares are approximate.", "A shell's centre is the mean energy of the middle 80% of its filled states, over all its element's atoms, and its marks are the means around their 10% and 90% points. Its count includes its share of the bonds, so a formally empty shell has one too.", "Energies are from the Fermi level, and states are counted down to −12 eV, or −17 for Eu 5d and P 3p. A shell may have gaps between its marks, so its centre is a mean and needn't be a level. Weight in a distant band can pull a mark far out, and the centre too.", "Densities of states are of both spins, and are converged to about 5%, except beside narrow peaks and in dips. Those at the Fermi level are averaged over about 0.1 eV, so beside a steep edge they take in its tail.", "The rest of the states lies in shells that aren't named, such as most elements' outer s, or in no orbital, as between the atoms. Most metals' empty p shells aren't projected on, so their neighbours' counts and shares take in part of that weight.", "The d shell of Eu is wide enough to take in part of the neighbours' states, so its weight in the filled states and at the Fermi level can be too high.", "These states are calculated without spin–orbit coupling, which would split Eu 4f and Pt 5d.", "The remaining notes are on the crystal's structure and ground state.", "r²SCAN puts Eu's filled 4f levels too high, which narrows the gap of a compound of divalent Eu or closes it, and its volume can be 5% too small. It also binds trivalent Eu too weakly, by about 0.6 eV for each Eu atom beyond its usual error, in our test against measurement.", "r²SCAN can choose the wrong magnetic order in a metal."], "caution": "The crystal's structure or ground state is in some doubt; see the notes after the results.", "structure": {"cell": {"a": 4.018, "c": 17.441}, "sites": [["Na", "2a", 0, 0, 0], ["Eu", "2b", 0, 0, 0.25], ["Pt", "4f", "1/3", "2/3", 0.1235], ["P", "4f", "1/3", "2/3", 0.631]], "relaxed_in": "r²SCAN", "starting_structure": "a calculated one, made by putting other elements into a structure from the Materials Project or the Crystallography Open Database and relaxing it with the learned potential PET-OMat"}, "values": {"filled_shells": {"Eu 5d": {"electrons_per_atom": 1.8, "centre_eV": null, "lower_mark_eV": null, "upper_mark_eV": -0.5}, "Eu 4f": {"electrons_per_atom": 6.7, "centre_eV": -0.36, "lower_mark_eV": -0.6, "upper_mark_eV": -0.2}, "Pt 5d": {"electrons_per_atom": 9.0, "centre_eV": -3.63, "lower_mark_eV": -5.8, "upper_mark_eV": -1.4}, "P 3p": {"electrons_per_atom": 3.7, "centre_eV": -3.76, "lower_mark_eV": -6.2, "upper_mark_eV": -0.5}}, "states_at_the_fermi_level_per_eV_per_atom": 0.79, "mean_states_per_eV_per_atom_in_ranges_from_the_fermi_level": {"−1.5 to 0 eV": 1.31, "−0.3 to 0 eV": 1.6, "0 to 0.3 eV": 0.57, "0 to 1.5 eV": 0.32}, "shares_at_the_fermi_level_percent": {"Eu 4f": 35, "P 3p": 30, "Pt 5d": 20, "Eu 5d": 6, "the rest": 9}, "states_at_the_fermi_level_per_eV_per_atom_of_its_element": {"Eu 5d": 0.3, "Eu 4f": 1.67, "Pt 5d": 0.48, "P 3p": 0.71}}, "ground_state": {"method": "r²SCAN", "program": "our DFT code", "energy_above_hull_meV_per_atom": 64, "magnetic_order": "ferromagnetic", "kind_of_order_is_decided_in_this_method": false}, "notes_on_the_results": {"notes": ["Part of Eu 5d lies far down, among the s bands, which pull its lower mark down to −10.5 eV, and can pull its centre too, which comes out at −3.65 eV, so neither is given as a value.", "Within 1.5 eV of the Fermi level the density of states, per eV and atom and averaged over about 0.1 eV, is highest (4.03) at −0.35 eV. It stays above half of that from −0.53 to −0.23 eV. Within 1.5 eV of the Fermi level it is lowest (0.19) at +1.00 eV.", "The remaining notes are on the crystal's structure and ground state.", "The magnetic order is undecided, since the lowest states are too close to rank with confidence."]}, "run_times": {"this_property": ["Our DFT code, r²SCAN single point with density of states, 2 runs (12 atoms, 1,444-point k-mesh for the density of states, spin-polarised): 50 s (300 k-points) and 96 s (675 k-points) on 16 vCPUs (Intel Xeon)."]}}